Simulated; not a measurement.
{"formula": "CdZn2S3", "space_group": "Cc", "property": "effective masses", "method": {"name": "r²SCAN without spin–orbit coupling or phonons, as the bare bands' conductivity masses, averaged over each edge's carriers at 300 K", "program": "The DFT code and BoltzTraP2 26.3.1", "known_error": "In our tests against HSE06 with spin–orbit coupling, r²SCAN's mean masses were 8% off for the electrons of 12 semiconductors and 13% off for the holes of nine, which were mostly too light."}, "notes": ["A carrier's mass is the harmonic mean over directions.", "The distance to the next band is the least at one k-point, among the states within 0.1 eV of the edge.", "The remaining notes are on the crystal's structure and ground state.", "The gap in r²SCAN is typically 20 to 30% too narrow, by our tests."], "structure": {"cell": {"a": 6.787, "b": 11.805, "c": 6.762, "beta": 109.07}, "sites": [["Cd", "4a", 0, 0.0869, 0], ["Zn", "4a", 0.0004, 0.417, 0.0024], ["Zn", "4a", 0.0016, 0.2546, 0.5034], ["S", "4a", 0.1054, 0.4185, 0.3693], ["S", "4a", 0.1356, 0.2624, 0.8713], ["S", "4a", 0.1385, 0.0946, 0.3944]], "relaxed_in": "r²SCAN", "starting_structure": "a calculated one from the Alexandria database"}, "values": {"electron_mass_mₑ": 0.19, "electron_masses_by_direction_mₑ": {"at 2° from the normal to the bc plane": 0.19, "along b": 0.19, "at 2° from c": 0.19}, "electron_density_of_states_mass_mₑ": 0.19, "effective_density_of_conduction_states_at_300_K_per_cm3": 2e+18, "conduction_bottom_at": "Γ", "distance_to_the_next_conduction_band_eV": 1.33, "hole_mass_mₑ": 0.86, "hole_masses_by_direction_mₑ": {"at 24° from the normal to the ab plane": 0.73, "at 24° from a": 0.85, "along b": 1.0}, "hole_density_of_states_mass_mₑ": 2.0, "effective_density_of_valence_states_at_300_K_per_cm3": 7e+19, "valence_top_at": "Γ", "distance_to_the_next_valence_band_eV": 0.0}, "ground_state": {"method": "r²SCAN", "program": "dft", "energy_above_hull_meV_per_atom": 10, "magnetic_order": "none"}, "notes_on_the_results": {"notes": ["Two bands meet at the valence top."]}, "run_times": {"this_property": ["r²SCAN single point with band energies, 5 runs (12 atoms, 36 k-points): from 10 s (bands at 68 k-points) to 44 s (bands at 276 k-points) on 16 vCPUs, summing to 2.4 min.", "BoltzTraP2, band interpolation and Boltzmann transport (12 atoms, 5 bands, 582 irreducible k-points): 9 s on 4 vCPUs (AMD EPYC).", "Together these used 39 vCPU-minutes."]}}